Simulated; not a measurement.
{"formula": "Co2As2O5", "space_group": "P-1", "property": "refractive index and optical absorption", "method": {"name": "r²SCAN+U by independent particles, moved to HSE06's gap, without excitons, local fields, phonons or spin–orbit coupling", "program": "dft", "known_error": "We have no test on magnets, and in our tests on 54 other crystals with direct gaps over 1.2 eV, it missed the refractive index measured below the gap by 3% on average."}, "notes": ["In a magnet one shift for all transitions is crude, and those within an ion's own shell, which colour many such crystals, are missing.", "The onsets share the error of HSE06's gap. In our tests on 44 magnetic insulators of 3d metals, HSE06 missed the measured gap, mostly an edge of absorption, by 0.7 eV on average, and was usually too wide.", "Coordinates of k are in the reciprocal axes of the conventional cell.", "The remaining notes are on the crystal's structure and ground state.", "In our tests on oxides, the gap in r²SCAN with a U missed measured ones by 0.5 eV on average, and was about as often too wide as too narrow.", "r²SCAN+U can choose the wrong magnetic order, or give one to a crystal that really has none."], "caution": "The crystal's structure or ground state is in some doubt; see the notes after the results.", "structure": {"cell": {"a": 6.265, "b": 9.307, "c": 9.311, "alpha": 65.97, "beta": 78.62, "gamma": 81.98}, "sites": [["Co", "2i", 0.1023, 0.1567, 0.4135], ["Co", "2i", 0.1755, 0.5428, 0.734], ["Co", "2i", 0.3584, 0.3681, 0.0579], ["Co", "2i", 0.4021, 0.8458, 0.6089], ["As", "2i", 0.1131, 0.7476, 0.9642], ["As", "2i", 0.2373, 0.1696, 0.7208], ["As", "2i", 0.2732, 0.9874, 0.2251], ["As", "2i", 0.2851, 0.4908, 0.3906], ["O", "2i", 0.0887, 0.3873, 0.3678], ["O", "2i", 0.1161, 0.7574, 0.7667], ["O", "2i", 0.1267, 0.358, 0.9433], ["O", "2i", 0.1901, 0.9067, 0.4366], ["O", "2i", 0.2749, 0.3781, 0.6086], ["O", "2i", 0.3218, 0.5941, 0.0252], ["O", "2i", 0.3225, 0.0916, 0.571], ["O", "2i", 0.3749, 0.156, 0.2351], ["O", "2i", 0.4778, 0.6106, 0.6671], ["O", "2i", 0.4827, 0.1259, 0.8047]], "relaxed_in": "r²SCAN+U (U = 2.3 eV on Co)", "starting_structure": "a calculated one from the Materials Project"}, "values": {"refractive_index_at_long_wavelengths": 1.97, "electronic_permittivity": 3.86, "refractive_index_at_589_nm": 2.01, "refractive_index_at_589_nm_by_polarisation": {"at 32° from b": 1.99, "at 55° from c": 2.01, "at 36° from a": 2.04}, "birefringence_at_long_wavelengths": 0.045, "birefringence_at_589_nm": 0.051, "abbe_number": 28, "onset_of_direct_absorption_at_1_per_μm_eV": 4.08, "onset_above_band_gap_eV": 0.23, "onset_of_direct_absorption_at_10_per_μm_eV": 4.9, "direct_absorption_at_589_nm_per_μm": 0, "efficiency_of_an_ideal_solar_cell_0.5_μm_thick_by_direct_absorption_percent": 0.0}, "ground_state": {"method": "r²SCAN+U", "program": "dft", "energy_above_hull_meV_per_atom": 0, "magnetic_order": "ferrimagnetic", "kind_of_order_is_decided_in_this_method": false}, "notes_on_the_results": {"notes": ["Every transition is moved up by 1.06 eV, which makes the least direct gap 3.87 eV, as in HSE06. That is also its band gap, to within 0.02 eV.", "The transition across r²SCAN+U's least direct gap, at a point near k = (0, 0.08, 0.25), is forbidden or nearly so: its Kane energy 2|p|²/m is under 0.01 eV. The first transition at that point whose mean Kane energy is 1 eV or more lies 1.70 eV higher.", "Some polarisation reaches 1 per μm at 4.06 eV, and at 4.35 eV all of them do, a spread of 0.28 eV. The first polarisation lies at 41° from c and the last at 20° from c, 27° apart. In between, the strongest absorption falls back to 0.66 per μm, at 4.22 eV.", "Up to 11 eV, the mean ε₂, smoothed, has a peak of 4.3 at 7.1 eV.", "The remaining notes are on the crystal's structure and ground state.", "The magnetic order is undecided, since the lowest states are too close to rank with confidence.", "The gap depends on the order: in r²SCAN+U and on the same k-points, another state, with opposed spins and no net moment, has a gap that is 0.12 eV wider."]}, "run_times": {"this_property": ["HSE06 single point with band energies (36 atoms, 18 k-points, bands at 8 k-points, spin-polarised): 3.2 min on 32 vCPUs (AMD EPYC).", "r²SCAN+U single point with independent-particle optics, 2 runs (36 atoms, 96 k-points, spin-polarised): 6.5 min (1 k-point for the optics, 96 empty bands) and 70 min (145 empty bands) on 16 vCPUs (AMD EPYC).", "Together these used 22 vCPU-hours."]}}